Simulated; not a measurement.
{"formula": "Na3Ba2YbBiSb2", "space_group": "Amm2", "property": "orbital make-up of the electronic states", "method": {"name": "r²SCAN+rVV10, with Löwdin's projections of the states", "program": "our DFT code", "known_error": "In our tests on 61 crystals, our DFT code and VASP agreed within 0.05 eV on a centre and 1 point on a share nine times in ten, but another choice of orbitals often changes a share by 10 to 60% of itself, and typically moves a centre by 0.1 eV, or by 0.3 for an early metal's d and 0.7 for a metal's p."}, "notes": ["Our DFT code projects the states on free atoms' orbitals, made orthogonal by Löwdin's method, and our own script averages over energy, so counts and shares are approximate.", "A shell's centre is the mean energy of the middle 80% of its filled states, over all its element's atoms, and its marks are the means around their 10% and 90% points. Its count includes its share of the bonds, so a formally empty shell has one too.", "Energies are from the valence-band top, and states are counted down to −12 eV, or −17 for Ba 5p, Yb 5d, Bi 6s, Bi 6p, Sb 5s and Sb 5p. A shell may have gaps between its marks, so its centre is a mean and needn't be a level. Weight in a distant band can pull a mark far out, and the centre too.", "The shares of the highest filled and the lowest empty state are means over any states that are degenerate with them. Those within 0.3 eV can differ, since a flatter band nearby can outweigh that state.", "The rest of the states lies in shells that aren't named, such as most elements' outer s, or in no orbital, as between the atoms. Most metals' empty p shells aren't projected on, so their neighbours' counts and shares take in part of that weight.", "The empty d shell of Ba is projected on for the shares, and not for the counts.", "The d shells of Ba and Yb are wide enough to take in part of the neighbours' states, so their weight in the filled states can be too high.", "The remaining notes are on the crystal's structure and ground state.", "r²SCAN binds trivalent Yb too weakly, by about 0.6 eV for each Yb atom beyond its usual error, and divalent YbCl₂ by 0.4, in our tests against measurement.", "r²SCAN puts ytterbium's filled 4f states too high, so the real gap may be much wider than r²SCAN's."], "values": {"filled_shells": {"Ba 5p": {"electrons_per_atom": 6.0, "centre_eV": -14.54, "lower_mark_eV": -14.7, "upper_mark_eV": -14.4}, "Yb 5d": {"electrons_per_atom": 1.5, "centre_eV": null, "lower_mark_eV": null, "upper_mark_eV": -1.5}, "Yb 4f": {"electrons_per_atom": 13.9, "centre_eV": -0.05, "lower_mark_eV": -0.1, "upper_mark_eV": 0.0}, "Bi 6s": {"electrons_per_atom": 1.7, "centre_eV": -10.78, "lower_mark_eV": -10.9, "upper_mark_eV": -10.4}, "Bi 6p": {"electrons_per_atom": 4.6, "centre_eV": -2.19, "lower_mark_eV": -3.3, "upper_mark_eV": -1.4}, "Sb 5s": {"electrons_per_atom": 1.7, "centre_eV": -9.02, "lower_mark_eV": -9.3, "upper_mark_eV": -8.5}, "Sb 5p": {"electrons_per_atom": 4.6, "centre_eV": -2.16, "lower_mark_eV": -3.3, "upper_mark_eV": -1.4}}, "shares_within_0.3_eV_of_the_valence_band_top_percent": {"Yb 4f": 99}, "shares_within_0.3_eV_of_the_conduction_band_bottom_percent": {"Ba 5d": 61, "Yb 5d": 16, "Yb 4f": 4, "Sb 5p": 3, "Bi 6p": 1, "the rest": 14}, "shares_of_the_highest_filled_state_percent": {"Yb 4f": 96, "Sb 5p": 4}, "shares_of_the_lowest_empty_state_percent": {"Ba 5d": 57, "Yb 5d": 22, "Yb 4f": 8, "Sb 5p": 1, "Sb 5s": 1, "the rest": 11}}, "structure": {"cell": {"a": 4.939, "b": 14.088, "c": 8.467}, "sites": [["Na", "2a", 0, 0, 0], ["Na", "4d", 0, 0.1214, 0.3647], ["Ba", "4e", 0.5, 0.2125, 0.0228], ["Yb", "2b", 0.5, 0, 0.6516], ["Bi", "2b", 0.5, 0, 0.2589], ["Sb", "4d", 0, 0.1551, 0.7338]], "relaxed_in": "r²SCAN+rVV10", "starting_structure": "a calculated one from the Open Quantum Materials Database"}, "ground_state": {"method": "r²SCAN+rVV10", "program": "our DFT code", "energy_above_hull_meV_per_atom": 29, "magnetic_order": "none"}, "notes_on_the_results": {"notes": ["Part of Yb 5d lies far down, among the s bands, which pull its lower mark down to −9.8 eV, and can pull its centre too, which comes out at −3.65 eV, so neither is given as a value.", "The highest energy at which Ba 5p holds most of the states is −14.32 eV, and the next band begins 3.40 eV above that.", "These states are calculated without spin–orbit coupling, which would split Ba 5p, Bi 6p, Sb 5p and Yb 4f, and could mix or swap the make-up of the band edges.", "The remaining notes are on the crystal's structure and ground state.", "Spin–orbit coupling takes the ground state's density of states at the Fermi level from 0.00 to 0.38 per eV per atom."]}, "run_times": {"this_property": ["Our DFT code, r²SCAN+rVV10 single point with density of states, 2 runs (9 atoms, 175 k-points, 704-point k-mesh for the density of states): 46 to 83 s each on 16 vCPUs (Intel Xeon).", "Of these, the runs added for the analysis of the shells (methods run: r²SCAN+rVV10) used 12 vCPU-minutes.", "Of these, the runs added for the analysis of the band edges (methods run: r²SCAN+rVV10) used 22 vCPU-minutes.", "A calculation may also rest on runs that weren't added for it."]}}